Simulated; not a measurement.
{"formula": "ScTiIn2", "space_group": "P4/mmm", "property": "electric field gradients and quadrupole couplings", "method": {"name": "r²SCAN", "program": "dft", "known_error": "In our tests on 74 crystals, none a known magnet or with a U, 83 quadrupole couplings lay typically 10% from the measured ones, but small ones can be far off, and in four salts with nearly degenerate d orbitals Fe's Mössbauer splittings were mostly 1.6 to 3 times too large."}, "notes": ["The gradients are for atoms at rest. Vzz is the tensor's principal value of largest size. A coupling is the size of eQVzz/h, for the isotope's tabulated quadrupole moment Q (Stone, IAEA, INDC(NDS)-0833, 2021).", "Spin–orbit coupling is left out, which can move the gradients at and beside In. In our tests it moved some heavy elements' by next to nothing, and Bi's in Bi₂Se₃ by over half.", "The gradients are those of the magnetic state, whose order, uneven filling of the orbitals or slight distortion can give a site a gradient or an asymmetry that the structure's symmetry forbids. Where it makes a site's atoms differ, the largest is given. An NQR line leaves out the hyperfine field of that order, which would split it.", "The remaining notes are on the crystal's structure and ground state.", "r²SCAN can give a metal moments that are too large, or that the real one lacks, and can choose the wrong order."], "caution": "Some of these results are doubtful; see the notes after them.", "structure": {"cell": {"a": 4.341, "c": 4.423}, "sites": [["Sc", "1a", 0, 0, 0], ["Ti", "1c", 0.5, 0.5, 0], ["In", "2e", 0, 0.5, 0.5]], "relaxed_in": "r²SCAN", "starting_structure": "a calculated one from the Alexandria database"}, "values": {"sites": {"Sc": {"Vzz_1e21_V_per_m2": 1.07, "asymmetry": 0.0, "isotope": "45Sc", "quadrupole_coupling_size_MHz": 5.7, "highest_NQR_line_MHz": 1.22}, "Ti": {"Vzz_1e21_V_per_m2": -0.05, "asymmetry": 0.0, "isotope": "49Ti", "quadrupole_coupling_size_MHz": 0.27, "highest_NQR_line_MHz": 0.058}, "In": {"Vzz_1e21_V_per_m2": -14.5, "asymmetry": 0.04, "Vzz_axis": "along c", "isotope": "115In", "quadrupole_coupling_size_MHz": 271, "highest_NQR_line_MHz": 45.2}}}, "ground_state": {"method": "r²SCAN", "program": "dft", "energy_above_hull_meV_per_atom": 0, "magnetic_order": "antiferromagnetic"}, "notes_on_the_results": {"notes": ["By Löwdin's projections, In's p orbital along the axis of Vzz holds 1.06 electrons, and the two across it 0.75 each on average. These counts move charge from anions to cations, so they compare only between sites with like neighbours, and to about 0.03 electron. In our tests such counts followed large changes of a gradient, but not always those of about 10%.", "At Sc and Ti, a coarser mesh of k-points may change the gradient by up to a quarter, or by 0.04 × 10²¹ V/m² where it is small."]}, "run_times": {"this_property": ["r²SCAN single point with electric field gradients, 2 runs (8 atoms, spin-polarised): 16 s (1,152 k-points) and 27 s (2,352 k-points) on 16 vCPUs (AMD EPYC).", "r²SCAN single point (8 atoms, 512 k-points, spin-polarised): 39 s on 4 vCPUs (Intel Xeon).", "Together these used 14 vCPU-minutes."]}}